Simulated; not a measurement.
{"formula": "AgMg2InSe4", "space_group": "I-42m", "property": "relaxed structure and formation energy", "method": {"name": "r²SCAN+rVV10", "program": "dft", "known_error": "On compounds with a large volume per atom in our tests, it missed measured formation enthalpies by 0.06 eV per atom and volumes by 1.7% on average. Its competing phases and elements may have used any of our builds. Put on one zero, their energies agreed within 0.13 meV per atom in nine of ten, but about one magnetic run in fifty ended in another state."}, "notes": ["A learned potential took the relaxation's first steps, and DFT finished it. No distortion of lower symmetry was looked for, except any that an order of spins or orbitals brings, so the crystal may be unstable against one.", "The hull is built from a list of measured and predicted phases of these elements, in the same method. Most of those were relaxed by a learned potential and then loosely by DFT, which in a few left the potential's cell as it was.", "In our tests the cohesive energies of 22 transition metals missed by 0.4 eV per atom on average, and a compound carries its elements' errors in proportion.", "The formation energy is relative to fcc Ag, hcp Mg, fcc In and trigonal Se.", "Our list of phases has no other structure of this formula, so none was compared.", "r²SCAN+rVV10 puts Cu's and Ag's filled d levels too high, so such a compound's gap is typically 0.6 to 1.1 eV too narrow, and can close."], "structure": {"cell": {"a": 6.051, "c": 11.708}, "sites": [["Ag", "2a", 0, 0, 0], ["Mg", "4d", 0, 0.5, 0.25], ["In", "2b", 0, 0, 0.5], ["Se", "8i", 0.2457, 0.2457, 0.371]], "relaxed_in": "r²SCAN+rVV10", "before_relaxation": {"source": "a calculated one from the Alexandria database", "space_group": "I-42m", "cell": {"a": 6.119, "c": 11.913}, "sites": [["Ag", "2a", 0, 0, 0], ["Mg", "4d", 0, 0.5, 0.25], ["In", "2b", 0, 0, 0.5], ["Se", "8i", 0.2463, 0.2463, 0.3708]]}}, "values": {"formation_energy_eV_per_atom": -0.969, "energy_above_hull_meV_per_atom": 17, "cohesive_energy_eV_per_atom": 3.5, "band_gap_eV": 1.69, "gap_is_direct": true, "least_direct_gap_eV": 1.69, "density_g_per_cm3": 4.55, "volume_Å3_per_atom": 26.79, "magnetic_order": "none", "dimensions_of_bonding": 3, "is_polar": false, "nearest_neighbours_Å": {"Mg–Se": 2.57, "In–Se": 2.59, "Ag–Se": 2.65}, "neighbours": {"Ag": "4 Se at 2.65 Å [AgSe₄ tetrahedron]", "Mg": "4 Se at 2.57 Å [MgSe₄ tetrahedron]", "In": "4 Se at 2.59 Å [InSe₄ tetrahedron]", "Se": "2 Mg at 2.57 Å, 1 In at 2.59 Å and 1 Ag at 2.65 Å"}, "lowest_mixture_of_other_formulas": [{"formula": "MgSe", "space_group": "Fm-3m", "share_of_atoms": 0.5, "formation_energy_eV_per_atom": -1.473, "structure_is_from": "the Materials Project"}, {"formula": "AgInSe2", "space_group": "I-42d", "share_of_atoms": 0.5, "formation_energy_eV_per_atom": -0.499, "structure_is_from": "the Materials Project"}], "energy_above_that_mixture_meV_per_atom": 17}, "notes_on_the_results": {"notes": ["Through its 4 Se, Ag shares corners with 8 Mg and 4 In. Through its 4 Se, Mg shares corners with 4 Ag, 4 Mg (Mg–Se–Mg 113°) and 4 In. Through its 4 Se, In shares corners with 4 Ag and 8 Mg.", "No moments survive from a start with parallel spins.", "The band gap is direct, at Γ."]}, "run_times": {"relaxation_and_ground_state": ["The learned potential PET-MAD, first guess at the structure, which DFT may not use (8 atoms): 9 s on 4 vCPUs (Intel Xeon).", "r²SCAN+rVV10 single point, 2 runs (8 atoms): 9 s (75 k-points, spin-polarised) and 10 s (200 k-points) on 4 vCPUs (AMD EPYC).", "r²SCAN+rVV10 relaxation (8 atoms, 75 k-points, 5 steps): 12 s on 4 vCPUs (AMD EPYC).", "r²SCAN+rVV10 single point with band energies, 2 runs (8 atoms, 75 k-points): 7 s (bands at 3 k-points) and 10 s (bands at 49 k-points) on 4 vCPUs (AMD EPYC).", "Together these used 3.8 vCPU-minutes."]}}